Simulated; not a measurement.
{"formula": "Ba2Te3O8", "space_group": "C2/c", "property": "relaxed structure and formation energy", "method": {"name": "r²SCAN+rVV10", "program": "our DFT code"}, "notes": ["The values with spin–orbit coupling rest on a further run, with no atom moved. All the others leave it out. In our tests on six compounds, our DFT code and VASP differed by 0.01 eV per atom on average in the coupling's effect on the formation energy.", "The hull is built from a list of measured and predicted phases of these elements, in the same method. Most of those were relaxed by a learned potential and then loosely by DFT, which in a few left the potential's cell as it was.", "A label such as Te1 counts that element's sites, in the structure's order.", "The formation energy is relative to bcc Ba, trigonal Te and O₂ molecules.", "Our list of phases has no other structure of this formula, so none was compared.", "The gap in r²SCAN+rVV10 is typically 20 to 30% too narrow, by our tests."], "values": {"formation_energy_eV_per_atom": -1.843, "energy_above_hull_meV_per_atom": 96, "cohesive_energy_eV_per_atom": 4.52, "band_gap_eV": 4.0, "gap_is_direct": true, "least_direct_gap_eV": 4.0, "density_g_per_cm3": 4.14, "volume_Å3_per_atom": 24.25, "magnetic_order": "none", "formation_energy_with_spin_orbit_eV_per_atom": -1.831, "band_gap_with_spin_orbit_eV": 3.98, "least_direct_gap_with_spin_orbit_eV": 3.98, "dimensions_of_bonding": 3, "is_polar": false, "nearest_neighbours_Å": {"Te–O": 1.85, "Ba–O": 2.6}, "neighbours": {"Ba": "7 O at 2.60 to 3.02 Å", "Te1": "4 O (2 at 1.85 and 2 at 2.14 Å, the nearest two 104° apart)", "Te2": "3 O (1 at 1.85, 1 at 1.86 and 1 at 1.94 Å) [TeO₃ trigonal pyramid]", "O1": "1 Te at 1.85 Å and 1 Ba at 2.62 Å", "O2": "2 Te at 1.94 and 2.14 Å (116° apart) and 2 Ba at 2.86 and 3.02 Å", "O3 and O4": "1 Te at 1.85 to 1.86 Å and 2 Ba at 2.60 to 2.74 Å"}, "lowest_mixture_of_other_formulas": [{"formula": "Ba3Te4O11", "space_group": "P-1", "share_of_atoms": 0.831, "formation_energy_eV_per_atom": -2.003, "structure_is_from": "the Materials Project"}, {"formula": "BaTe3O7", "space_group": "P2_1/c", "share_of_atoms": 0.169, "formation_energy_eV_per_atom": -1.624, "structure_is_from": "the Materials Project"}], "energy_above_that_mixture_meV_per_atom": 96}, "structure": {"cell": {"a": 14.74, "b": 6.309, "c": 13.724, "beta": 98.93}, "sites": [["Ba", "8f", 0.2248, 0.1301, 0.3528], ["Te", "4e", 0, 0.8442, 0.25], ["Te", "8f", 0.1183, 0.0955, 0.084], ["O", "8f", 0.0522, 0.0245, 0.3496], ["O", "8f", 0.1219, 0.1225, 0.6843], ["O", "8f", 0.1738, 0.3016, 0.1693], ["O", "8f", 0.2202, 0.021, 0.5394]], "relaxed_in": "r²SCAN+rVV10", "before_relaxation": {"source": "a guess, made by putting other elements into another crystal's structure, and relaxing or resizing it with learned potentials", "space_group": "C2/c", "cell": {"a": 14.96, "b": 6.389, "c": 13.841, "beta": 98.25}, "sites": [["Ba", "8f", 0.2252, 0.1383, 0.351], ["Te", "4e", 0, 0.867, 0.25], ["Te", "8f", 0.1217, 0.1018, 0.0808], ["O", "8f", 0.0532, 0.0465, 0.3476], ["O", "8f", 0.1206, 0.1108, 0.6809], ["O", "8f", 0.1794, 0.3037, 0.1652], ["O", "8f", 0.22, 0.0272, 0.5359]]}}, "notes_on_the_results": {"notes": ["DFT reaches this structure both by itself and after a learned potential has taken the relaxation's first steps. No distortion of lower symmetry was looked for, except any that an order of spins or orbitals brings, so the crystal may be unstable against one.", "Through its 7 O, Ba shares edges with 3 Ba and 3 Te, and corners with 3 Te. Through its 4 O, Te1 shares edges with 2 Ba, and corners with 2 Ba and 2 Te (Te–O–Te 116°). Through its 3 O, Te2 shares edges with 2 Ba, and corners with 2 Ba and 1 Te (Te–O–Te 116°).", "No moments survive from a start with parallel spins.", "The band gap is direct, at the zone-boundary point k = (0.5, 0.5, −0.5). The valence bands are as high at a point near k = (0.25, 0.44, −0.42), to within 0.01 eV. Here k is in the reciprocal axes of the conventional cell."], "on_the_method": {"known_error": "On compounds with a large volume per atom in our tests, it missed measured formation enthalpies by 0.06 eV per atom and volumes by 1.7% on average. Its competing phases and elements may have used any of our builds. Put on one zero, their energies agreed within 0.13 meV per atom in nine of ten, but about one magnetic run in fifty ended in another state."}}, "run_times": {"relaxation_and_ground_state": ["The learned potential PET-MAD, first guess at the structure, which DFT may not use (26 atoms): 19 s on 4 vCPUs (Intel Xeon).", "Our DFT code, r²SCAN+rVV10 single point, 3 runs (26 atoms): from 13 s (16 k-points, spin-polarised) to 16 s (72 k-points) on 16 vCPUs (AMD EPYC), summing to 44 s.", "Our DFT code, r²SCAN+rVV10 single point (26 atoms, 15 k-points): 16 s on 4 vCPUs (AMD EPYC).", "Our DFT code, r²SCAN+rVV10 relaxation, 2 runs (26 atoms): 13 s (15 k-points, 7 steps) and 18 s (16 k-points, 8 steps) on 16 vCPUs (AMD EPYC).", "Our DFT code, r²SCAN+rVV10 single point with band energies, 2 runs (26 atoms, 16 k-points): 15 s (bands at 25 k-points) and 19 s (bands at 53 k-points) on 16 vCPUs (AMD EPYC).", "Our DFT code, r²SCAN+rVV10+SOC single point with band energies (26 atoms, 15 k-points, bands at 12 k-points): 25 s on 16 vCPUs (AMD EPYC).", "Together these used 38 vCPU-minutes."]}}